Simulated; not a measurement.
{"formula": "La4Rh3Pt", "space_group": "Pmm2", "property": "orbital make-up of the electronic states", "method": {"name": "r²SCAN, with Löwdin's projections of the states", "program": "our DFT code", "known_error": "In our tests on 61 crystals, our DFT code and VASP agreed within 0.05 eV on a centre and 1 point on a share nine times in ten, but another choice of orbitals often changes a share by 10 to 60% of itself, and typically moves a centre by 0.1 eV, or by 0.3 for an early metal's d and 0.7 for a metal's p."}, "notes": ["Our DFT code projects the states on free atoms' orbitals, made orthogonal by Löwdin's method, and our own script averages over energy, so counts and shares are approximate.", "A shell's centre is the mean energy of the middle 80% of its filled states, over all its element's atoms, and its marks are the means around their 10% and 90% points. Its count includes its share of the bonds, so a formally empty shell has one too.", "Energies are from the Fermi level, and states are counted down to −12 eV, or −17 for La 5d. A shell may have gaps between its marks, so its centre is a mean and needn't be a level. Weight in a distant band can pull a mark far out, and the centre too.", "Densities of states are of both spins, and are converged to about 5%, except beside narrow peaks and in dips. Those at the Fermi level are averaged over about 0.1 eV, so beside a steep edge they take in its tail.", "The rest of the states lies in shells that aren't named, such as most elements' outer s, or in no orbital, as between the atoms. Most metals' empty p shells aren't projected on, so their neighbours' counts and shares take in part of that weight.", "The d shell of La is wide enough to take in part of the neighbours' states, so its weight in the filled states and at the Fermi level can be too high.", "The f shell of La is empty in the free atom, so its count is mixed in from other states, and its weight in the filled states and at the Fermi level depends much on the projection.", "These states are calculated without spin–orbit coupling, which would split Pt 5d."], "structure": {"cell": {"a": 3.997, "b": 4.255, "c": 11.303}, "sites": [["La", "1a", 0, 0, 0], ["La", "1b", 0, 0.5, 0.2816], ["La", "1c", 0.5, 0, 0.5024], ["La", "1d", 0.5, 0.5, 0.7722], ["Rh", "1a", 0, 0, 0.7334], ["Rh", "1b", 0, 0.5, 0.5495], ["Rh", "1c", 0.5, 0, 0.2324], ["Pt", "1d", 0.5, 0.5, 0.0546]], "relaxed_in": "r²SCAN", "starting_structure": "a calculated one from the Alexandria database"}, "values": {"filled_shells": {"La 5d": {"electrons_per_atom": 2.1, "centre_eV": -2.32, "lower_mark_eV": -4.1, "upper_mark_eV": -0.6}, "La 4f": {"electrons_per_atom": 0.2, "centre_eV": -1.93, "lower_mark_eV": -3.5, "upper_mark_eV": -0.6}, "Rh 4d": {"electrons_per_atom": 8.4, "centre_eV": -2.14, "lower_mark_eV": -3.2, "upper_mark_eV": -1.3}, "Pt 5d": {"electrons_per_atom": 8.9, "centre_eV": -3.54, "lower_mark_eV": -4.1, "upper_mark_eV": -2.1}}, "states_at_the_fermi_level_per_eV_per_atom": 0.41, "mean_states_per_eV_per_atom_in_ranges_from_the_fermi_level": {"−1.5 to 0 eV": 0.82, "−0.3 to 0 eV": 0.34, "0 to 0.3 eV": 0.5, "0 to 1.5 eV": 0.74}, "shares_at_the_fermi_level_percent": {"La 5d": 55, "Rh 4d": 13, "La 4f": 6, "Pt 5d": 2, "the rest": 24}, "states_at_the_fermi_level_per_eV_per_atom_of_its_element": {"La 5d": 0.46, "La 4f": 0.048, "Rh 4d": 0.14, "Pt 5d": 0.066}}, "ground_state": {"method": "r²SCAN", "program": "our DFT code", "energy_above_hull_meV_per_atom": 24, "magnetic_order": "none"}, "notes_on_the_results": {"notes": ["Within 1.5 eV of the Fermi level the density of states, per eV and atom and averaged over about 0.1 eV, is highest (2.33) at the lower end of that range. Within 1.5 eV of the Fermi level it is lowest (0.26) at −0.30 eV."]}, "run_times": {"this_property": ["Our DFT code, r²SCAN single point with density of states (8 atoms, 288 k-points, 1,632-point k-mesh for the density of states): 53 s on 16 vCPUs (AMD EPYC)."]}}